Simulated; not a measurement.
{"what": "Modifying a surface, as before an etch: added O, on bare RuAl(110)", "coverage": "16 O atoms in the cell, which is 16.0 per nm², or 2 for each (1×1) cell of the unreconstructed face", "series": "The coverage changes, through 1, 4, 8, 12, 16 and 24 in the cell.", "method": "Plane-wave PAW DFT in our DFT code, with a smooth cutoff centred on 570 eV, a Γ-centred 3×3 mesh, a dipole correction, and Gaussian smearing of 0.2 eV, extrapolated to zero. Slabs and gases were relaxed in r²SCAN+rVV10. RPBE and rev-vdW-DF2 are single points on the r²SCAN+rVV10 structures and lattice, and of those only rev-vdW-DF2 has dispersion. The cell keeps the untreated lattice, so a modified layer can be strained. Energies have no zero-point, thermal or spin–orbit terms, and none is a barrier. Each slab's energy had a search for lower electronic states, spin-polarised ones included. Each gas is the lowest of a few shapes, in each functional's own lowest spin, which needn't be the measured ground state.", "starting_surface": "Al₃₂Ru₃₂, over 100.2 Å². The slab was cut from the bulk crystal, with 4 atomic layers. The lowest 2 are held at the bulk's places. In r²SCAN+rVV10 this slab is slightly lower with weak magnetic moments, which may be an artefact of the functional.", "search": "Basin hopping with short anneals, on the learned potentials PET-MAD-XS and PET-MAD-S (1.6), which have no spin, tried 25,906 structures, with the added atoms on the surface, in its bonds and beneath it. From the lowest, 400 more were tried on another learned potential. The lowest structures at a neighbouring coverage (after a further search) and with other added elements were also tried here, first on a learned potential. The structure shown was missed by this coverage's own search, and found by a further search from a neighbouring coverage's lowest. The surface's own atoms could move, but none was added or lost. A structure didn't count if a molecule had come off, if two like added atoms had bonded, if one lay among the held atoms, or if it stood over 6 Å above the starting top. DFT calculated 24 of them and relaxed 9, with PET-MAD-S choosing the optimiser's steps. The lowest in this cell needn't be the real surface's form, nor one that it can reach.", "known_errors": "This kind's check against measurements passed for structures, and missed for energies and levels. In r²SCAN+rVV10, 25 bond lengths of adatoms on metals, Si and Ge were off by a mean 1.3% (0.03 Å), and the commonest site was right in all 30 layers, though for I on Ni(100) the lowest structure was a rebuilt one, and not the measured overlayer. It overbound H, O, Cl and I on metals by a mean 12% of the bond to the free atom (0.41 eV in 14 cases, against a mark of 8%), and by 28% in the four with a halogen. On those 14, rev-vdW-DF2 erred by 12% and RPBE by 5%. They take the lowest calculated coverage, which can be below the measured one. In r²SCAN+rVV10, eight changes of a work function, ionisation energy or electron affinity were off by a mean 38% (0.51 eV, against a mark of 25%), and 11 of 12 measured signs were right. The largest error was 87% (2.6 eV), for O on diamond, where the search found a rebuilt layer that the real surface needn't have. Against nine measured enthalpies of reactions among main-group gases, the bare electronic energies were off by a mean 2% (0.16 eV) in r²SCAN+rVV10, 8% in RPBE, 5% in rev-vdW-DF2 and 2% in HSE06. Against four of tungsten's fluorides, which also lack spin–orbit coupling, r²SCAN+rVV10 overbound by a mean 7% (0.9 eV). Removal energies haven't been checked against measurements, and aren't etch rates. They can jump by several eV between coverages, with how well the hole heals. Of about 1,600 whose remaining atoms another calculation also reached, a fifth were over 10% lower with the rest in its lowest known form. RPBE's removal energies can be far below the others'. In one test each on Si, TiN and HfO₂, relaxing the slabs in RPBE at its own volume raised them by 1, 5 and 19% (up to 0.65 eV), which closed under a fifth of that difference. A second search, twice as hard and from another seed, ended over 0.05 eV a cell above or below the first in 3 of 78 plain overlayers, and in 33 of 76 rebuilt layers. Those 33 differed by a median 3% of the mean reaction energy (0.04 eV), and four by over 10%. On the same structures and one k-point, VASP differed from our DFT code by a mean 0.7% in both 173 reaction energies (0.01 eV) and 100 removal energies (0.03 eV). Lower structures can still have been missed. A rebuilt layer's shift of levels depends on the structure that its search ended in, which all the methods share. In 76 such layers a second search moved it by a mean 22% (0.24 eV) in r²SCAN+rVV10, and by up to 2 eV, with a change of sign. It moved 78 plain overlayers' shifts by a mean 4%, and seven of those by 0.05 to 0.5 eV.", "doubts": ["Some of these results are doubtful; see the notes after them."], "lowest_structure_in_r²SCAN+rVV10": "Back bonds broken in the cell: 73. Added atoms that lie beneath a neighbour: 8. Atoms other than H, N, O, S and halogens that lie over 1.2 Å from the starting places that they best match: 8 Al (up to 5.6 Å; 7 lifted by over 1.5 Å, and at most 4.6) and 7 Ru (up to 4.9 Å). With so many moved, another matching of the atoms could give far fewer broken and new bonds. New bonds among the surface's own atoms: 39 Ru–Ru and 2 Al–Ru.", "reaction_energies_eV (negative is downhill)": [{"reaction": "1/2 O₂(g) → O(surface)", "mean_from_the_starting_surface": {"r²SCAN+rVV10": -4.03, "RPBE": -3.31, "rev-vdW-DF2": -3.93}, "methods_on_its_sign": "they agree", "mean_from_12_to_16_in_the_cell": {"r²SCAN+rVV10": -4.69, "RPBE": -3.89, "rev-vdW-DF2": -4.51}}, {"reaction": "O(g) → O(surface)", "mean_from_the_starting_surface": {"r²SCAN+rVV10": -6.87, "RPBE": -6.21, "rev-vdW-DF2": -7.01}, "methods_on_its_sign": "they agree"}, {"reaction": "H₂O(g) → O(surface) + H₂(g)", "mean_from_the_starting_surface": {"r²SCAN+rVV10": -1.55, "RPBE": -0.95, "rev-vdW-DF2": -1.5}, "methods_on_its_sign": "they agree"}], "taking_off_an_atom": {"about": "The energy to take one atom of the surface into the gas, alone or with ligands from within 5 Å. PET-MAD-S ranked up to 12 unlike atoms that have enough within that reach, mostly with only their own and the nearest others, and DFT relaxed what the easiest of those left behind. That had no further search, so each value is an upper bound on its reaction's energy in this cell. A lone atom was taken from a modified site. Bonds and moves are net changes, since a like atom can drop into the hole. Only these products were tried.", "from_this_surface": [{"leaves_as": "Ru(g)", "its_unpaired_electrons_in_r²SCAN+rVV10": 4, "energy_eV": {"r²SCAN+rVV10": 5.93, "RPBE": 5.22, "rev-vdW-DF2": 6.46}, "methods_on_the_sign": "they agree", "bonds_cut": {"Ru–Ru": 4, "Ru–O": 2}, "net_bonds_gained_by_the_rest": {"Ru–O": 1, "Ru–Ru": -1}, "atoms_tried": 1, "largest_move_of_the_rest_Å": 0.82, "doubts": ["Some of these results are doubtful; see the notes after them."], "notes_on_the_results": {"doubts": ["It's magnetic in r²SCAN+rVV10 (5.8 μB over all atoms) but hardly or not at all in RPBE, so that may be r²SCAN's known excess of magnetism."]}}, {"leaves_as": "RuO₄(g)", "its_unpaired_electrons_in_r²SCAN+rVV10": 0, "energy_eV": {"r²SCAN+rVV10": 19.29, "RPBE": 14.88, "rev-vdW-DF2": 17.53}, "methods_on_the_sign": "they agree", "bonds_cut": {"Ru–Ru": 4, "Al–O": 12}, "net_bonds_gained_by_the_rest": {"Al–Ru": 1, "Al–Al": 1}, "its_ligands": "It had 2 of its 4 ligands, and took 2 from other atoms.", "atoms_tried": 1, "largest_move_of_the_rest_Å": 0.64, "doubts": ["Some of these results are doubtful; see the notes after them."], "with_the_rest_in_its_lowest_known_form": {"about": "Another calculation reached a lower structure of the remaining atoms, by taking Ru off the surface with added O (12 in the cell), in another structure of that surface. Getting there from this one may take several hops, which weren't calculated.", "energy_eV": {"r²SCAN+rVV10": 17.91, "RPBE": 14.01, "rev-vdW-DF2": 17.16}, "doubts": ["Some of these results are doubtful; see the notes after them."], "notes_on_the_results": {"doubts": ["It's magnetic in r²SCAN+rVV10 (5.4 μB over all atoms) but hardly or not at all in RPBE, so that may be r²SCAN's known excess of magnetism."]}}, "notes_on_the_results": {"doubts": ["It's magnetic in r²SCAN+rVV10 (3.1 μB over all atoms) but hardly or not at all in RPBE, so that may be r²SCAN's known excess of magnetism."]}}, {"leaves_as": "AlO(g)", "its_unpaired_electrons_in_r²SCAN+rVV10": 1, "energy_eV": {"r²SCAN+rVV10": 8.3, "RPBE": 6.91, "rev-vdW-DF2": 7.7}, "methods_on_the_sign": "they agree", "bonds_cut": {"Al–Ru": 2, "Al–O": 3}, "net_bonds_gained_by_the_rest": {"Ru–O": 1}, "its_ligands": "It had 1 of its 1 ligand already.", "atoms_tried": 12, "largest_move_of_the_rest_Å": 0.48, "doubts": ["Some of these results are doubtful; see the notes after them."], "notes_on_the_results": {"doubts": ["It's magnetic in r²SCAN+rVV10 (6.3 μB over all atoms) but hardly or not at all in RPBE, so that may be r²SCAN's known excess of magnetism."]}}], "from_the_starting_surface": [{"leaves_as": "Ru(g)", "its_unpaired_electrons_in_r²SCAN+rVV10": 4, "energy_eV": {"r²SCAN+rVV10": 7.37, "RPBE": 6.73, "rev-vdW-DF2": 7.73}, "methods_on_the_sign": "they agree", "bonds_cut": {"Al–Ru": 6}, "atoms_tried": 1, "largest_move_of_the_rest_Å": 0.07, "doubts": ["Some of these results are doubtful; see the notes after them."], "notes_on_the_results": {"doubts": ["It's magnetic in r²SCAN+rVV10 (4.3 μB over all atoms) but hardly or not at all in RPBE, so that may be r²SCAN's known excess of magnetism."]}}]}, "the_modified_layer": {"about": "All in r²SCAN+rVV10, as means over each group. For the surface's own atoms, two numbers are the values before and after the modification. Bonds are judged by distance. A back bond joins two of the starting surface's atoms, other than H and terminal groups, and counts as broken once it's 25% longer or another atom has gone into it. ICOHP (more negative for a stronger covalent bond, and not a bond energy) and the bond order ICOBI come from our DFT code's own, still provisional projection, and compare only between bonds of the same elements. Bader's charges are left out where their basins are in doubt. Löwdin's depend on the projection, and show only trends.", "added_atoms": [{"atoms": "5 O, bonded to 3 Al, with at least one of those over 0.6 Å above it", "height_over_those_Å": 0.15, "Bader_charge_e": -1.75, "Löwdin_charge_e": -0.84, "O–Al": {"length_Å": 1.808, "range_Å": [1.77, 1.85], "ICOHP_eV": -5.45, "ICOBI": 0.51}}, {"atoms": "4 O, bonded to 3 Al", "height_over_those_Å": 0.63, "Bader_charge_e": -1.75, "Löwdin_charge_e": -0.82, "O–Al": {"length_Å": 1.827, "range_Å": [1.78, 1.88], "ICOHP_eV": -5.35, "ICOBI": 0.51}}, {"atoms": "3 O, bonded to 2 Al", "height_over_those_Å": 0.77, "Bader_charge_e": -1.68, "Löwdin_charge_e": -0.88, "O–Al": {"length_Å": 1.707, "range_Å": [1.68, 1.73], "ICOHP_eV": -7.38, "ICOBI": 0.77}}, {"atoms": "2 O, bonded to 4 Al, with at least one of those over 0.6 Å above it", "height_over_those_Å": 0.19, "Bader_charge_e": -1.79, "Löwdin_charge_e": -0.82, "O–Al": {"length_Å": 1.916, "range_Å": [1.8, 2.03], "ICOHP_eV": -4.17, "ICOBI": 0.38}}, {"atoms": "1 O, bonded to 2 Al and 1 Ru", "height_over_those_Å": 0.93, "Bader_charge_e": -1.56, "Löwdin_charge_e": -0.8, "O–Al": {"length_Å": 1.779, "ICOHP_eV": -6.21, "ICOBI": 0.58}, "O–Ru": {"length_Å": 2.12, "ICOHP_eV": -2.12, "ICOBI": 0.3}}, {"atoms": "1 O, bonded to 3 Al and 1 Ru, with at least one of those over 0.6 Å above it", "height_over_those_Å": 0.53, "Bader_charge_e": -1.7, "Löwdin_charge_e": -0.82, "O–Ru": {"length_Å": 2.367, "ICOHP_eV": -0.79, "ICOBI": 0.12}, "O–Al": {"length_Å": 1.862, "range_Å": [1.79, 1.95], "ICOHP_eV": -4.98, "ICOBI": 0.46}}], "lowest_and_highest_added_atom_over_the_starting_top_Å": [0.77, 3.45], "mean_distance_to_the_nearest_like_added_atom_Å": {"O": 2.62}, "the_surface's_atoms": [{"atoms": "3 Al, bonded to 2 O of the added atoms", "rise_Å": -0.12, "Bader_charge_e": [1.72, 2.27], "change_of_Löwdin_charge_e": 0.57, "back_bonds_an_atom": {"before": 6.0, "kept": 4.0, "broken": 2.0}, "kept_back_bonds": {"to": "Ru", "length_Å": [2.571, 2.628], "ICOHP_eV": [-1.8, -1.95], "ICOBI": [0.322, 0.313]}}, {"atoms": "1 lifted Al, bonded to 2 O of the added atoms", "rise_Å": 2.18, "Bader_charge_e": [2.16, 2.25], "change_of_Löwdin_charge_e": 0.71, "back_bonds_an_atom": {"before": 8.0, "kept": 2.0, "broken": 6.0, "new": {"Ru": 1.0}}, "kept_back_bonds": {"to": "Ru", "length_Å": [2.577, 2.599], "ICOHP_eV": [-1.69, -1.95], "ICOBI": [0.283, 0.337]}}, {"atoms": "4 Al, bonded to 3 O of the added atoms", "rise_Å": 0.15, "Bader_charge_e": [1.72, 2.37], "change_of_Löwdin_charge_e": 0.84, "back_bonds_an_atom": {"before": 6.0, "kept": 3.5, "broken": 2.5}, "kept_back_bonds": {"to": "Ru", "length_Å": [2.57, 2.783], "ICOHP_eV": [-1.76, -1.48], "ICOBI": [0.312, 0.237]}}, {"atoms": "2 lifted Al, bonded to 3 O of the added atoms", "rise_Å": 2.49, "Bader_charge_e": [2.16, 2.38], "change_of_Löwdin_charge_e": 0.89, "back_bonds_an_atom": {"before": 8.0, "kept": 2.0, "broken": 6.0, "new": {"Ru": 0.5}}, "kept_back_bonds": {"to": "Ru", "length_Å": [2.576, 2.715], "ICOHP_eV": [-1.69, -1.76], "ICOBI": [0.299, 0.298]}}, {"atoms": "1 Al, bonded to 4 O of the added atoms", "rise_Å": 1.46, "Bader_charge_e": [1.72, 2.57], "change_of_Löwdin_charge_e": 1.44, "back_bonds_an_atom": {"before": 6.0, "kept": 0.0, "broken": 6.0}}, {"atoms": "4 lifted Al, bonded to 4 O of the added atoms", "rise_Å": 4.39, "Bader_charge_e": [2.16, 2.57], "change_of_Löwdin_charge_e": 1.45, "back_bonds_an_atom": {"before": 8.0, "kept": 0.0, "broken": 8.0}}, {"atoms": "1 Ru, bonded to 2 O of the added atoms", "rise_Å": -0.21, "Bader_charge_e": [-1.83, -0.13], "change_of_Löwdin_charge_e": 0.24, "size_of_the_Hirshfeld_moment_μB": [0.3, 0.4], "back_bonds_an_atom": {"before": 6.0, "kept": 3.0, "broken": 3.0, "new": {"Ru": 4.0}}, "kept_back_bonds": {"to": "Al", "length_Å": [2.578, 2.734], "ICOHP_eV": [-2.08, -1.14], "ICOBI": [0.394, 0.175]}}], "broken_back_bonds_in_the_cell": 73, "the_cell's_net_and_summed_absolute_moments_μB": {"before": [0.01, 6.2], "after": [-0.33, 4.1]}}, "levels_eV": {"work_function_before_and_after": {"r²SCAN+rVV10": [4.83, 4.95], "RPBE": [4.58, 4.72], "rev-vdW-DF2": [4.93, 5.09]}, "its_change": {"r²SCAN+rVV10": 0.12, "RPBE": 0.13, "rev-vdW-DF2": 0.16}}, "other_structures": {"others_that_r²SCAN+rVV10_relaxed_to_within_0.01_to_0.2_eV_a_cell": 1, "some_with_other_sites_or_bonds (which needn't be the next lowest)": [{"r²SCAN+rVV10_energy_above_this_one_eV_a_cell": 0.64, "added_atoms": "5 O bonded to 3 Al, with at least one of those over 0.6 Å above it; 4 O bonded to 3 Al; 3 O bonded to 2 Al; 2 O bonded to 4 Al, with at least one of those over 0.6 Å above it; 1 O bonded to 2 Al and 1 Ru; 1 O bonded to 3 Al and 1 Ru, with at least one of those over 0.6 Å above it. Broken bonds of the surface's own: 69. New ones: 40."}, {"r²SCAN+rVV10_energy_above_this_one_eV_a_cell": 0.77, "added_atoms": "4 O bonded to 2 Al; 4 O bonded to 3 Al; 4 O bonded to 3 Al, with at least one of those over 0.6 Å above it; 2 O bonded to 4 Al, with at least one of those over 0.6 Å above it; 1 O bonded to 2 Al and 1 Ru; 1 O bonded to 3 Al and 1 Ru, with at least one of those over 0.6 Å above it. Broken bonds of the surface's own: 68. New ones: 43."}]}, "structure": {"about": "Relaxed in r²SCAN+rVV10, in Cartesian Å, and without its 32 deepest atoms.", "cell": [[11.907, 0.0, 0.0], [-5.954, 8.42, 0.0], [0.0, 0.0, 26.0]], "added": ["O 1.60 5.80 11.74", "O 7.44 4.75 11.27", "O -1.32 4.84 11.13", "O 4.24 4.19 10.72", "O 4.56 0.83 9.74", "O 1.36 4.55 9.60", "O 8.96 3.17 9.49", "O 7.36 0.77 9.45", "O 6.06 3.16 9.36", "O 3.10 6.36 9.30", "O -0.04 6.62 9.28", "O 5.92 6.03 9.25", "O -2.95 5.95 9.22", "O -4.38 8.27 9.10", "O 2.79 2.36 9.08", "O -0.11 2.22 9.06"], "others": ["Al 0.19 5.48 10.79", "Al 2.77 5.22 10.65", "Al -2.92 4.67 10.52", "Al 6.02 4.65 10.37", "Al 4.41 2.62 9.74", "Al 5.88 0.02 8.82", "Al 7.55 2.36 8.67", "Al 3.13 0.64 8.55", "Al 1.34 3.17 8.45", "Al -4.43 6.57 8.39", "Al 0.11 0.60 8.37", "Al -1.67 2.81 8.29", "Al 1.54 5.93 8.22", "Al 4.51 6.29 8.11", "Al -1.54 6.11 8.10", "Ru 2.80 8.37 8.08", "Ru -1.47 8.38 6.50", "Ru 4.74 8.37 6.43", "Ru 7.15 0.06 6.38", "Ru 8.90 2.06 6.30", "Ru -1.42 4.26 6.30", "Ru 4.34 4.22 6.26", "Ru 1.55 4.24 6.25", "Ru -4.49 8.39 6.22", "Al 7.51 4.14 6.20", "Ru 5.87 2.20 6.19", "Ru 6.04 6.20 6.11", "Ru 2.94 6.42 6.09", "Ru 2.97 2.08 6.09", "Ru -3.02 6.30 6.09", "Ru -0.01 2.13 6.07", "Ru 0.07 6.32 6.05"]}, "notes_on_the_results": {"doubts": ["It's magnetic in r²SCAN+rVV10 (4.1 μB over all atoms) but hardly or not at all in RPBE, so that may be r²SCAN's known excess of magnetism.", "Of the starting surface: It's magnetic in r²SCAN+rVV10 (6.2 μB over all atoms) but hardly or not at all in RPBE, so that may be r²SCAN's known excess of magnetism."]}, "run_times": ["r²SCAN+rVV10 relaxation of the starting surface in our DFT code, with other functionals' single points (64 atoms): 1,956 s on 16 vCPUs (AMD EPYC).", "r²SCAN+rVV10 relaxations of a gas in our DFT code, with other functionals' single points, 7 runs (1 to 5 atoms): 29 to 938 s each on 8 vCPUs (AMD EPYC).", "relaxations with the treatment undone, on the learned potential PET-MAD-S (1.6): 15 s on 32 vCPUs (AMD EPYC 9755).", "r²SCAN+rVV10 relaxations of the surfaces that products leave behind, in our DFT code, with other functionals' single points, 2 runs (63 to 79 atoms): 566 to 4,342 s each on 32 vCPUs (AMD EPYC).", "basin hopping on the learned potentials PET-MAD-XS and PET-MAD-S (1.6), 5 runs (80 atoms): 1,846 to 3,561 s each on 16 vCPUs (AMD EPYC, Intel Xeon).", "random changes to structures, with no calculation, 2 runs: 5 s each on 4 vCPUs (AMD EPYC).", "relaxations with a learned potential, and not DFT, 5 runs (80 atoms): 1 to 24 s each on one shared H100.", "r²SCAN+rVV10 relaxations of a coverage's candidates in our DFT code, with other functionals' single points, 2 runs (80 atoms): 5,388 to 14,188 s each on 32 vCPUs (AMD EPYC, AMD EPYC 9755)."]}